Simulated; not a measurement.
{"formula": "KBaHI2", "space_group": "P4/nmm", "property": "spin–orbit splittings at the band edges", "method": {"name": "r²SCAN with spin–orbit coupling", "program": "dft", "known_error": "In our tests on 11 semiconductors with no atom heavier than tellurium, r²SCAN's split-off energies were typically 5% under the measured ones (in Carrier and Wei, arXiv:cond-mat/0403409), while its gaps are usually too narrow, and its spin splittings have had only one test against measurement (Sakano et al., arXiv:1205.3005)."}, "notes": ["The bands, and so the gap, were made self-consistent with spin–orbit coupling, with no atom moved.", "The crystal has an inversion, which with time reversal keeps every level twofold, so no band's spins are split.", "Coordinates of k are in the reciprocal axes of the conventional cell.", "The remaining notes are on the crystal's structure and ground state.", "The gap in r²SCAN+rVV10 is typically 20 to 30% too narrow, by our tests."], "values": {"r²SCAN_gap_without_the_coupling_eV": 3.55, "r²SCAN_gap_with_the_coupling_eV": 3.47, "valence_top_at": "near k = (0.08, 0.04, 0.5)", "conduction_bottom_at": "Z", "valence_spin_splitting_meV": 0, "valence_spin_splitting_coefficient_α_eV_Å": 0, "conduction_spin_splitting_meV": 0, "conduction_spin_splitting_coefficient_α_eV_Å": 0}, "structure": {"origin_choice": 2, "cell": {"a": 4.796, "c": 14.807}, "sites": [["K", "2c", 0.25, 0.25, 0.397], ["Ba", "2c", 0.25, 0.25, 0.9122], ["H", "2a", 0.75, 0.25, 0], ["I", "2c", 0.25, 0.25, 0.1688], ["I", "2c", 0.25, 0.25, 0.634]], "relaxed_in": "r²SCAN+rVV10", "starting_structure": "a calculated one from the Alexandria database"}, "ground_state": {"method": "r²SCAN+rVV10", "program": "dft", "energy_above_hull_meV_per_atom": 27, "magnetic_order": "none"}, "notes_on_the_results": {"notes": ["Without the coupling, neither edge is a threefold level that lies clear of the other bands, so no split-off energy is given."]}, "run_times": {"this_property": ["r²SCAN single point, 2 runs (10 atoms): 14 s (32 k-points) and 18 s (128 k-points) on 4 vCPUs (Intel Xeon).", "r²SCAN single point with band energies, 2 runs (10 atoms, 32 k-points): 13 s (bands at 10 k-points) and 21 s (bands at 27 k-points) on 4 vCPUs (Intel Xeon).", "r²SCAN+SOC single point with band energies (10 atoms, 32 k-points, with a search for the band edges over many further k-points): 14 s on 16 vCPUs (Intel Xeon).", "Together these used 8.1 vCPU-minutes."]}}